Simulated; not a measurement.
{"formula": "Cu2InGa3", "space_group": "P-4m2", "property": "plasma frequency and Fermi velocity", "method": {"name": "r²SCAN", "program": "The DFT code and BoltzTraP2 26.3.1", "known_error": "In our tests on 28 metals, its plasma frequencies missed the measured ones by 13% in the median and were mostly too high, most of all in the magnets Fe and FeSn, at 1.7 and 2.6 times the measured."}, "notes": ["BoltzTraP2 interpolated the bands from 468 irreducible k-points. The sums over the Fermi surface are at 300 K, without spin–orbit coupling. The plasma frequency is Drude's, unscreened. All electrons are taken to have one mean free path λ, which isn't calculated. Correlations that make electrons heavier are left out."], "structure": {"cell": {"a": 4.172, "c": 5.909}, "sites": [["Cu", "2g", 0, 0.5, 0.2668], ["In", "1a", 0, 0, 0], ["Ga", "1b", 0.5, 0.5, 0], ["Ga", "1c", 0.5, 0.5, 0.5], ["Ga", "1d", 0, 0, 0.5]], "relaxed_in": "r²SCAN", "starting_structure": "a calculated one from the Open Quantum Materials Database"}, "values": {"plasma_frequency_eV": 8.35, "rms_fermi_velocity_1e5_m_per_s": 12.4, "resistivity_times_mean_free_path_1e-16_ohm_m2": 9.08, "lowest_plasma_frequency_eV": 8.19, "highest_plasma_frequency_eV": 8.42, "resistivity_times_mean_free_path_along_best_axis_1e-16_ohm_m2": 8.95, "resistivity_times_mean_free_path_along_worst_axis_1e-16_ohm_m2": 9.36}, "ground_state": {"method": "r²SCAN", "program": "dft", "energy_above_hull_meV_per_atom": 33, "magnetic_order": "none"}, "notes_on_the_results": {"notes": ["The plasma frequency is 8.42 eV in the ab plane and 8.19 along c, with a root mean square of 8.35. On their own k-mesh, these sums have 0.30 states per eV and atom at the Fermi level.", "The resistivity times λ is 8.95 × 10⁻¹⁶ Ω m² in the ab plane and 9.36 along c, with a harmonic mean of 9.08."]}, "run_times": {"this_property": ["r²SCAN single point with band energies, 4 runs (6 atoms, 490 k-points): from 17 s (bands at 84 k-points) to 38 s (bands at 320 k-points) on 4 vCPUs (AMD EPYC), summing to 1.8 min.", "r²SCAN single point with band energies (6 atoms, 490 k-points, bands at 468 k-points): 13 s on 16 vCPUs (AMD EPYC).", "BoltzTraP2, band interpolation and Boltzmann transport, 3 runs (6 atoms, 6 bands): from 12 s (468 irreducible k-points) to 13 s (189 irreducible k-points) on 4 vCPUs (AMD EPYC), summing to 38 s.", "Together these used 13 vCPU-minutes."]}}